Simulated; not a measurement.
{"material": "amorphous Zn₅₃In₂₂Ga₁₆Sn₉ oxide", "nominal_atomic_percent": {"Ga": 7.02, "In": 9.65, "O": 56.14, "Sn": 3.95, "Zn": 23.25}, "how_its_cells_were_made": "The learned potential PET-MAD-S 1.6 cooled 6 melts of about 100 atoms (starting temperature 2900 to 3500 K) at 66 to 660 K/ps, with its pressure corrected to DFT's, to 45% of their starting temperature, and then to 300 K in a few ps. VASP, in r²SCAN+rVV10 without spin, then relaxed each glass's atoms and volume at 0 K. Springs kept the hot anions from pairing. So fast a quench leaves more disorder than a real glass has, and the composition may really crystallise or unmix.", "cell": "Number 2 of 6. One cell's values scatter about the glass's.", "atoms_in_the_cell": {"Ga": 7, "In": 9, "O": 55, "Sn": 4, "Zn": 23}, "structure": {"method": "A learned potential's quench, last relaxed in r²SCAN+rVV10 by our DFT code.", "cubic_cell_side_angstrom": 10.766, "positions_angstrom": {"Ga": [[4.4, 0.72, 9.62], [4.91, 4.64, 7.03], [7.65, 8.29, 0.46], [1.76, 9.94, 6.22], [4.39, 10.61, 4.82], [7.69, 3.39, 6.5], [3.03, 3.37, 9.52]], "In": [[6.85, 3.96, 3.77], [0.8, 0.83, 8.9], [4.84, 6.19, 10.32], [10.02, 1.61, 5.49], [10.0, 6.31, 9.72], [2.06, 8.69, 9.51], [2.16, 8.64, 2.93], [1.43, 5.05, 4.33], [6.96, 3.77, 9.61]], "O": [[9.15, 7.51, 8.16], [5.69, 2.49, 2.87], [9.68, 2.65, 1.15], [6.82, 2.61, 7.9], [3.69, 6.69, 1.39], [7.26, 0.4, 2.06], [4.76, 0.14, 0.59], [3.57, 3.45, 7.68], [10.72, 6.18, 5.31], [8.94, 4.54, 9.61], [9.0, 10.68, 4.76], [0.46, 2.46, 4.06], [9.47, 2.77, 7.05], [3.42, 1.45, 4.89], [6.14, 5.72, 3.0], [3.02, 5.14, 9.97], [6.19, 4.83, 0.43], [6.22, 10.6, 5.0], [8.3, 8.03, 4.73], [6.51, 7.65, 9.89], [0.07, 8.08, 2.62], [6.48, 8.17, 6.96], [9.6, 1.26, 9.55], [8.44, 10.41, 7.47], [3.72, 6.01, 6.69], [8.36, 5.19, 6.51], [2.51, 6.99, 4.12], [5.94, 5.37, 8.43], [2.78, 0.01, 9.13], [8.67, 5.25, 3.12], [3.59, 9.58, 6.14], [0.89, 7.2, 10.64], [5.03, 7.67, 4.35], [8.28, 9.81, 10.48], [8.85, 6.88, 0.72], [4.48, 2.47, 10.15], [3.93, 7.86, 9.16], [2.14, 9.38, 0.98], [6.01, 4.06, 5.7], [1.3, 2.75, 9.59], [0.5, 5.68, 8.14], [5.73, 10.74, 8.57], [1.23, 9.99, 4.4], [7.25, 1.86, 10.53], [0.87, 4.98, 2.2], [3.4, 4.47, 3.76], [1.09, 0.86, 6.75], [1.42, 4.01, 6.14], [2.35, 1.91, 2.13], [0.24, 9.69, 9.66], [3.93, 10.06, 3.1], [1.32, 8.58, 7.34], [6.59, 8.29, 1.91], [10.16, 10.61, 1.83], [8.05, 2.57, 4.77]], "Sn": [[7.67, 9.53, 5.9], [4.22, 6.2, 3.25], [8.81, 0.84, 0.73], [5.55, 8.81, 8.58]], "Zn": [[7.33, 1.03, 3.82], [3.8, 7.67, 5.85], [9.3, 9.35, 8.84], [8.88, 6.11, 4.87], [0.48, 2.93, 2.16], [1.71, 1.01, 3.77], [7.56, 5.56, 1.49], [2.97, 0.29, 1.35], [2.24, 5.25, 7.58], [9.99, 9.58, 3.51], [5.84, 1.82, 1.08], [10.36, 4.47, 6.91], [10.13, 3.13, 10.04], [6.79, 7.55, 3.66], [2.51, 2.44, 6.31], [7.47, 6.48, 7.69], [10.16, 6.31, 2.3], [0.04, 7.24, 6.92], [1.99, 5.83, 0.77], [7.7, 1.05, 8.63], [5.62, 9.91, 2.03], [0.14, 9.1, 0.82], [3.82, 2.68, 3.25]]}}, "density": {"method": "The volume that VASP's r²SCAN+rVV10 gave after the learned potential's quench.", "known_error": "It was 4% from the measured density (root mean square) in 45 oxide glasses and dense films.", "g_per_cm3": 5.83}, "thermal_conductivity": {"method": "Calculated by the harmonic theory of Allen and Feldman, in r²SCAN+rVV10 without spin, by our plane-wave PAW DFT code. That relaxed the cell's atoms again at its volume, to 0.003 eV/Å, and found its force constants by perturbation theory, at 500 eV and Γ. They were interpolated to 4×4×4 wavevectors, with the long-ranged forces of the Born charges. A mode's diffusivity sums its couplings to the others by the heat flux, and we gave that sum's delta function a Gaussian's standard deviation of 0.98 meV, which is four spacings of the lower half of the modes. The modes have Bose–Einstein statistics, and the structure is frozen at every temperature. Anharmonicity, the long free paths of sound waves, any electrons' heat and a film's interfaces are left out.", "known_error": "It usually reads low, and it failed its check on films. For about 55 bulk oxide glasses at room temperature, it gave a median 0.8 of the measured value, and 0.65 to 1.1 for eight in ten. About a quarter of those were measured as diffusivities, which we multiplied by our own heat capacities. For 19 oxide and nitride films the median was 0.8 too, but that range was 0.5 to 1.6, and it predicted the changes between one laboratory's films no better than assuming none. In–Zn and In–Ga–Zn oxides read 0.45 to 0.75, and no oxide of Hf or Zr could be checked. Other temperatures are nearly unchecked, and the cold values can be much lower still, as Si₃N₄'s was at 100 K.", "at_300_k_w_per_m_k": 0.713, "along_x_y_and_z_at_300_k_w_per_m_k": [0.737, 0.7, 0.704], "by_temperature_w_per_m_k": {"100 K": 0.424, "150 K": 0.543, "200 K": 0.622, "250 K": 0.676, "300 K": 0.713, "400 K": 0.759, "500 K": 0.783, "600 K": 0.797}}, "dielectric_response": {"method": "Perturbation theory in r²SCAN+rVV10 by our DFT code, on a shifted 2×2×2 mesh, with the ions' part from the harmonic modes at Γ. One soft mode can dominate that part in a cell.", "known_error": "These weren't themselves checked against measurements. In 356 oxide cells both constants were a median 2% above those of a method in VASP, whose static constant erred by about 25% against measured oxides. That one was 1.6 to 1.8 times too high for five of nine films with much La or Zr, and only 0.4 to 0.6 of the four highest measured constants, those of Nb₂O₅, SrTa₂O₆, LaLuO₃ and a bismuth borate.", "electronic_dielectric_constant": 4.16, "static_dielectric_constant": 12.7, "mean_born_charges_e": {"Ga": 2.84, "In": 3.23, "O": -2.04, "Sn": 3.76, "Zn": 2.1}}, "notes_on_the_results": {"remarks": ["2 of the 6 melts showed Bragg peaks at first, and ended amorphous only when cooled again, faster."]}, "run_times": ["r²SCAN+rVV10 relaxation, perturbation theory with a field and Allen–Feldman sums in our DFT code (98 atoms): 705 s on 16 vCPUs (Intel Xeon)."]}